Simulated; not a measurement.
{"reaction": "[Cu(C₃H₆NO₃)(H₂O)₄]⁺ + e⁻ ⇌ [Cu(C₃H₆NO₃)(H₂O)₂] + 2 H₂O", "what": "Reduction of Cu(II) with 1 × L-serinate, at a net charge of +1, to Cu(I), with no proton", "ligand": {"name": "L-serinate", "as_a_neutral_molecule": "C₃H₇NO₃", "SMILES_without_its_movable_protons,_and_with_its_donors_numbered": "[NH2:1][C@@H](C[O-:4])C([O-:2])=[O:3]"}, "about": "An equilibrium in water at 25 °C and infinite dilution, of the sort that decides what wet etches, cleans and polishes dissolve and keep in solution. A complex here has one central atom, and is given in its lowest form found, with whatever number of bound waters that has. Ions and ligands are crossed to fill series, so many of these species would really precipitate, polymerise or react further, or form too slowly to be seen, and none of that is considered.", "series": ["Reduction of M(II) with 1 × L-serinate, at a net charge of +1, to M(I), with no proton", "Reduction of Cu(II) with 1 × L, at a net charge of +1, to Cu(I), with no proton", "Reduction of Cu(II) with n × L-serinate, at a net charge of +2 − n, to Cu(I), with no proton", "Reduction of Cu(II) with 1 × L-serinate, at a net charge of q, to Cu(I), with no proton"], "method": {"solvent": "There are two models of the water, both inside a continuum. The fuller one gives each solute 12 explicit outer waters, beyond any that are bound to its centre. The other has no outer waters. The continuum has no hydrogen bonds, and hydrates small or highly charged ions too weakly, so without outer waters a reaction that neutralises charge is often too favourable by many powers of ten.", "structures": "The learned potential OrbMol-v2, with a cheap continuum and corrections from DFT, searched the number of bound waters, the donors, the protons' places, the shape and the conformation. The lowest forms were then relaxed in B3LYP-D4 by PySCF, in C-PCM water with SMD's radii, with def2-SVP on H to F, def2-TZVP on heavier atoms (less the main groups' f functions), and diffuse functions on N, chalcogens and halogens. They were ranked by their free energy in ωB97M-V, the main method, less 8 kJ/mol for each bound water, which is our estimate of its gain from outer waters. The lowest was given outer waters, as were any close second and any likely form with one or two more bound waters, which may last only among outer ones. The lowest of those was then taken, by that method and the potential's vibrations, or by DFT's own where those were in doubt. It's used in every method. The model with no outer waters uses the form from which that cluster was begun, which needn't be its own lowest. Except under its clusters, a species is described below as it is with no outer waters.", "outer_waters": "The learned potential searched about 250 arrangements of the outer waters on that form, and B3LYP-D4 relaxed the whole of the likeliest cluster in which the solute keeps its protons and ligands. Its vibrations are from one-sided differences of DFT's forces, less the potential's estimate of their anharmonic error. A solute X has the chemical potential of X(H₂O)₁₂, less that of (H₂O)₁₂ at a twelfth of the liquid's concentration. One minimum so stands for the liquid's many arrangements. Bound waters may come off as it relaxes, which leaves more than 12 outer ones, and those further ones are subtracted at water's own chemical potential. The solute's conformation isn't searched again among the waters, so it may keep an inner hydrogen bond that they would really open. A free ligand, or an ion with only water's ligands, usually has the mean of two or three independent searches. Any CCSD(T) value with outer waters is ωB97M-V's, plus what CCSD(T) changes in the reaction without them, in which each proton is for this counted as H₃O⁺ less H₂O. There is none if a species has another form among the waters.", "free_energies": "All methods share the terms for nuclear motion: a rigid rotor with B3LYP-D4's unscaled harmonic vibrations, from differences of its forces, with Grimme's free-rotor entropy for modes under about 100 cm⁻¹. Small imaginary wavenumbers, which waters' nearly free turns often give, count as real. The terms include the spin's multiplicity and the symmetry number, which for a complex and its clusters is that of its donors on the nearest ideal polyhedron, halved if it's chiral and its ligand isn't. A linear complex has the whole molecule's, if that is larger. Other forms, conformers and orbital degeneracy aren't counted. Solutes are at 1 mol/L, and water is the pure liquid.", "energies": "Final energies are single points by PySCF, in the def2-TZVPD basis with density fitting, in SMD's continuum of water at 25 °C, with SMD18's radii for Br and I and at least 2 Å for each metal. Elements past Kr have def2's scalar-relativistic core potentials, and there is no other relativity, no spin–orbit coupling and no counterpoise correction. The second continuum is C-PCM, with 1.2 times the van der Waals radii (1.32 Å for H, and at least 2.4 Å for metals) and no surface tensions. The values in a vacuum are on the same structures. There most ions with two or more negative charges don't bind their last electrons, which only the basis holds in. Open shells are unrestricted. Several fillings of the centre's open shell were tried where its levels lie close.", "water": "With outer waters, a water molecule's chemical potential is the step from (H₂O)₁₂ to (H₂O)₁₃, by the means of about 16 searches of each. Without them, it's that of one molecule in the continuum, at 55.34 mol/L.", "protons": "With outer waters, the proton's chemical potential is calculated, as the step from (H₂O)₁₂ to H⁺(H₂O)₁₂. Without them it isn't calculated: its hydration free energy is −1112.5 kJ/mol, which Tissandier and colleagues derived from measurements (as given by Kelly, Cramer and Truhlar, J. Phys. Chem. B 111, 408).", "electrons": "The electron is at the standard hydrogen electrode, with H₂ gas at 1 bar calculated in the same method.", "properties": "Charges, spins and Wiberg's bond orders are of ωB97M-V's orbitals in SMD, in intrinsic atomic orbitals that are built on the free atoms' Hartree–Fock orbitals. The frontier levels are that calculation's too, where the lowest empty one is often a diffuse state, and the dipole is about the centre of mass.", "tests": "Of 464 species that were searched again with twice the starts, 13 came out over 14 kJ/mol lower with outer waters, which is 2.5 powers of ten in a constant, and 13 as much higher. The largest fall was 25 kJ/mol. Of 925 searches of outer waters on ions that had several, 1 ended over 25 kJ/mol above their middle one, or the lower of two. Such a stray is left out, but wouldn't be noticed in a complex with a ligand, which nearly always has only one. In 189 reactions with no outer waters, ωB97M-V/def2-QZVPPD was 2.9 kJ/mol from the main method on average (4.2% of their free energies' mean size). In 189 reactions with no outer waters, ωB97M-V by Psi4 was 0.9 kJ/mol from the main method on average (1.3% of their free energies' mean size).", "runs": "The runs below include those on rival forms, whose warnings needn't apply to the forms that are used."}, "doubts": ["Some of these results are doubtful; see the notes after them."], "results": [{"model": "with 12 outer waters", "equation": "[Cu(C₃H₆NO₃)(H₂O)₄]⁺ + e⁻ ⇌ [Cu(C₃H₆NO₃)(H₂O)₂] + 2 H₂O", "known_error": "Against 76 potentials that were measured, or follow from measured constants, ωB97M-V's values with 12 outer waters were 0.20 V off on average (34% of their mean size), with a mean error of +0.12. The other methods' average misses were: PBE0-D3(BJ) 0.19, r²SCAN-D4 0.31, CCSD(T) 0.08 (on 12). Between like-charged cases that differ only in the ion or the ligand, the 104 changes were off by 35% of their measured mean size, and 96% of the 83 of 0.2 V or more had the right sign. Within one oxidation state, the 46 changes were off by 14% of their measured mean size, and 100% of the 35 of 0.2 V or more had the right sign. The check of ωB97M-V, whose marks were 0.3 V, 50% and 85%, was passed. For the 4 with this case's charges, the mean error was +0.19. For the 12 with this ion, the mean error was −0.09, with a standard deviation of 0.09. Too few have this ligand to give an error for those.", "scatter": "Independent searches of one solute's outer waters scatter by about 6 kJ/mol, which here is a standard deviation of about 0.08 in the value.", "standard potential against the hydrogen electrode, in V": {"ωB97M-V": -0.05, "PBE0-D3(BJ)": 0.06, "r²SCAN-D4": -0.19}, "agreement": "The 3 methods differ in sign, and span 0.25. They share the structures and the model of the water, whose errors aren't in that spread."}, {"model": "with no outer waters", "equation": "[Cu(C₃H₆NO₃)(H₂O)₄]⁺ + e⁻ ⇌ [Cu(C₃H₆NO₃)(H₂O)₂] + 2 H₂O", "known_error": "Against 76 potentials that were measured, or follow from measured constants, ωB97M-V's values with no outer waters were 0.47 V off on average (83% of their mean size), with a mean error of +0.43. The other methods' average misses were: PBE0-D3(BJ) 0.36, r²SCAN-D4 0.27, LC-ωPBE-D3(BJ) 0.44, CCSD(T) 0.29 (on 12). Between like-charged cases that differ only in the ion or the ligand, the 104 changes were off by 29% of their measured mean size, and 99% of the 83 of 0.2 V or more had the right sign. Within one oxidation state, the 46 changes were off by 18% of their measured mean size, and 100% of the 35 of 0.2 V or more had the right sign. The check of ωB97M-V, whose marks were 0.3 V, 50% and 85%, was missed. For the 4 with this case's charges, the mean error was +0.48. For the 12 with this ion, the mean error was +0.38, with a standard deviation of 0.18. Too few have this ligand to give an error for those.", "standard potential against the hydrogen electrode, in V": {"ωB97M-V": 0.22, "PBE0-D3(BJ)": 0.02, "r²SCAN-D4": -0.18, "LC-ωPBE-D3(BJ)": 0.24}, "agreement": "The 4 methods differ in sign, and span 0.42, or 191% of ωB97M-V's value. They share the structures and the model of the water, whose errors aren't in that spread.", "in_another_continuum": {"ωB97M-V in C-PCM": 0.23}}], "free_energy's_parts_kJ_per_mol, with H₂ as the reductant": {"ωB97M-V energy in a vacuum": 1000.1, "ωB97M-V SMD solvation": 165.9, "the protons' cited hydration": -1112.5, "B3LYP-D4 nuclear motion, with spin and symmetry": -74.6, "total with no outer waters": -21.1, "ωB97M-V change to the model with outer waters": 25.7, "total with 12 outer waters": 4.6}, "species": [{"species": "[Cu(C₃H₆NO₃)(H₂O)₄]⁺", "spin": "doublet", "spins_tried": ["doublet"], "ωB97M-V_⟨S²⟩": 0.752, "coordination_number": 6, "shape": "octahedral", "opposite_each_other": ["H₂O and H₂O", "H₂O and amine N of C₃H₆NO₃", "H₂O and carboxyl O of C₃H₆NO₃"], "bonds_to_the_centre": [{"donor": "carboxyl O of C₃H₆NO₃", "B3LYP-D4_lengths_Å": [1.964], "ωB97M-V_bond_orders": [0.24]}, {"donor": "amine N of C₃H₆NO₃", "B3LYP-D4_lengths_Å": [2.008], "ωB97M-V_bond_orders": [0.26]}, {"donor": "H₂O", "B3LYP-D4_lengths_Å": [2.045, 2.061, 2.404, 2.411], "ωB97M-V_bond_orders": [0.15, 0.15, 0.06, 0.06]}], "ωB97M-V_charges_e": {"Cu": 1.4, "C₃H₆NO₃": -0.6, "H₂O, on average": 0.05}, "ωB97M-V_spin_on_the_centre": 0.74, "the_ligands'_movable_protons_are_on": {"alcohol O": 1}, "most_positive_proton": {"on": "O", "ωB97M-V_charge_e": 0.438, "B3LYP-D4_bond_length_Å": 0.972}, "ωB97M-V_levels_eV": {"highest filled": -9.959, "lowest empty": -0.456}, "ωB97M-V_dipole_D": 16.75, "ωB97M-V_SMD_solvation_energy_kJ_per_mol": -397.6, "B3LYP-D4_zero_point_energy_kJ_per_mol": 527.5, "symmetry_number": 1, "searched": {"relaxations by the learned potential": 220, "constitutions ranked by DFT": 32, "forms that DFT began to relax": 9}, "other_forms": [{"form": "[Cu(C₃H₆NO₃)(H₂O)₃]⁺", "spin": "doublet", "shape": "square pyramidal", "donors": {"amine N of C₃H₆NO₃": 1, "carboxyl O of C₃H₆NO₃": 1, "H₂O": 3}, "the_ligands'_movable_protons_are_on": {"alcohol O": 1}, "free_energy_above_it_with_no_outer_waters_kJ_per_mol": {"ωB97M-V": 0.2, "PBE0-D3(BJ)": -2.6, "r²SCAN-D4": -0.6, "LC-ωPBE-D3(BJ)": -4.8}}, {"form": "[Cu(C₃H₆NO₃)(H₂O)₂]⁺", "spin": "doublet", "shape": "square pyramidal", "donors": {"amine N of C₃H₆NO₃": 1, "alcohol OH of C₃H₆NO₃": 1, "carboxyl O of C₃H₆NO₃": 1, "H₂O": 2}, "the_ligands'_movable_protons_are_on": {"alcohol O, bound to the centre": 1}, "free_energy_above_it_with_no_outer_waters_kJ_per_mol": {"ωB97M-V": 4.0, "PBE0-D3(BJ)": 2.1, "r²SCAN-D4": 5.7, "LC-ωPBE-D3(BJ)": -4.6}}], "B3LYP-D4_harmonic_wavenumbers_cm⁻¹": "15 45 53 65 83 89 106 108 111 126 141 143 156 162 170 186 238 243 262 268 275 313 326 335 359 367 403 481 484 492 513 573 610 623 637 670 771 826 858 925 1002 1061 1090 1131 1166 1229 1267 1316 1364 1393 1436 1467 1568 1573 1577 1587 1601 1649 3042 3100 3104 3482 3485 3552 3741 3743 3765 3795 3815 3817 3818 3844", "B3LYP-D4_atoms_Å": "Cu 0.000 0.000 0.000; N -1.226 1.554 0.340; C -2.057 1.831 -0.858; C -1.701 3.157 -1.517; O -0.373 3.092 -2.040; C -1.957 0.668 -1.865; O -1.093 -0.251 -1.613; O -2.694 0.666 -2.858; H -1.818 1.312 1.138; H -0.683 2.375 0.620; H -3.114 1.902 -0.559; H -1.783 3.965 -0.771; H -2.423 3.352 -2.326; O -1.353 -1.467 1.352; O 1.167 0.253 1.680; O 1.119 -1.645 -0.474; O 1.609 1.450 -1.041; H 2.037 0.996 -1.783; H 2.050 -1.570 -0.206; H 1.720 1.049 1.610; H -0.849 -2.201 1.737; H -0.123 3.961 -2.387; H 0.654 0.365 2.499; H 0.989 2.090 -1.458; H 1.136 -1.825 -1.429; H -1.772 -1.035 2.113", "its_clusters_with_outer_waters": [{"hydrogen_bonds_given_to_the_outer_waters": 10, "hydrogen_bonds_taken_from_them": 6, "ωB97M-V_charge_on_them_e": 0.28, "B3LYP-D4_bonds_to_the_centre_Å": {"amine N of C₃H₆NO₃": [2.002], "carboxyl O of C₃H₆NO₃": [2.009], "H₂O": [2.028, 2.052, 2.456, 2.487]}, "ωB97M-V_chemical_potential_less_that_with_no_outer_waters_kJ_per_mol": -14.0}], "the_first_cluster's_B3LYP-D4_atoms_Å": "Cu 0.000 0.000 0.000; N -1.427 1.393 0.173; C -2.131 1.608 -1.109; C -1.789 2.958 -1.754; O -0.415 3.089 -2.108; C -1.837 0.470 -2.092; O -0.818 -0.281 -1.813; O -2.528 0.330 -3.104; H -2.087 1.027 0.872; H -1.048 2.275 0.553; H -3.219 1.615 -0.940; H -2.029 3.756 -1.036; H -2.423 3.094 -2.643; O -1.418 -1.840 0.797; O 0.724 0.249 1.904; O 1.401 -1.399 -0.440; O 1.592 1.750 -0.768; H 2.151 1.234 -1.391; H 1.872 -1.723 0.360; H 1.201 1.115 2.004; H -1.033 -2.353 1.540; H -0.263 2.788 -3.046; H 0.052 0.177 2.633; H 0.940 2.262 -1.298; H 2.083 -1.024 -1.058; H -1.445 -2.434 0.017; O 5.529 -0.559 -3.033; H 5.922 -1.351 -2.633; H 6.118 0.165 -2.767; O 2.919 -0.134 -2.258; H 3.850 -0.293 -2.540; H 2.341 -0.272 -3.042; O 0.341 5.421 -0.908; H 1.301 5.553 -0.930; H 0.179 4.624 -1.466; O 2.189 -2.032 2.131; H 3.069 -2.034 2.535; H 1.836 -1.116 2.231; O -1.050 -0.347 3.837; H -0.864 -0.092 4.753; H -0.822 -1.305 3.768; O 0.109 2.242 -4.587; H 0.348 1.289 -4.484; H -0.671 2.247 -5.161; O -0.247 -2.875 3.094; H -0.348 -3.750 3.499; H 0.707 -2.776 2.871; O -1.420 -3.004 -1.750; H -0.635 -3.544 -1.928; H -1.147 -2.085 -1.961; O 2.027 2.573 1.720; H 2.072 2.368 0.750; H 2.932 2.733 2.023; O 0.823 -0.353 -4.009; H 0.645 -1.078 -4.627; H 0.201 -0.481 -3.253; O -3.238 -0.183 2.041; H -2.771 -0.864 1.507; H -2.652 -0.106 2.820; O -0.375 3.979 1.419; H -0.149 4.544 0.648; H 0.484 3.586 1.674"}, {"species": "[Cu(C₃H₆NO₃)(H₂O)₂]", "spin": "singlet", "coordination_number": 4, "shape": "distorted seesaw", "opposite_each_other": ["H₂O and amine N of C₃H₆NO₃"], "bonds_to_the_centre": [{"donor": "amine N of C₃H₆NO₃", "B3LYP-D4_lengths_Å": [1.982], "ωB97M-V_bond_orders": [0.24]}, {"donor": "alcohol OH of C₃H₆NO₃", "B3LYP-D4_lengths_Å": [2.521], "ωB97M-V_bond_orders": [0.04]}, {"donor": "H₂O", "B3LYP-D4_lengths_Å": [2.001, 2.344], "ωB97M-V_bond_orders": [0.17, 0.06]}], "ωB97M-V_charges_e": {"Cu": 0.71, "C₃H₆NO₃": -0.76, "H₂O, on average": 0.03}, "the_ligands'_movable_protons_are_on": {"alcohol O, bound to the centre": 1}, "most_positive_proton": {"on": "O", "ωB97M-V_charge_e": 0.438, "B3LYP-D4_bond_length_Å": 0.971}, "ωB97M-V_levels_eV": {"highest filled": -8.338, "lowest empty": 0.623}, "ωB97M-V_dipole_D": 16.38, "ωB97M-V_SMD_solvation_energy_kJ_per_mol": -170.1, "B3LYP-D4_zero_point_energy_kJ_per_mol": 397.7, "symmetry_number": 1, "searched": {"relaxations by the learned potential": 220, "constitutions ranked by DFT": 32, "forms that DFT began to relax": 9}, "other_forms": [{"form": "[Cu(C₃H₆NO₃)(H₂O)]", "spin": "singlet", "shape": "T-shaped", "donors": {"amine N of C₃H₆NO₃": 1, "carboxyl O of C₃H₆NO₃": 1, "H₂O": 1}, "the_ligands'_movable_protons_are_on": {"alcohol O": 1}, "free_energy_above_it_with_no_outer_waters_kJ_per_mol": {"ωB97M-V": -10.1, "PBE0-D3(BJ)": -9.8, "r²SCAN-D4": -5.8, "LC-ωPBE-D3(BJ)": -13.6}}, {"form": "[Cu(C₃H₆NO₃)(H₂O)₃]", "spin": "singlet", "shape": "tetrahedral", "donors": {"amine N of C₃H₆NO₃": 1, "H₂O": 3}, "the_ligands'_movable_protons_are_on": {"alcohol O": 1}, "free_energy_above_it_with_no_outer_waters_kJ_per_mol": {"ωB97M-V": 15.7, "PBE0-D3(BJ)": 14.5, "r²SCAN-D4": 13.5, "LC-ωPBE-D3(BJ)": 19.0}}], "B3LYP-D4_harmonic_wavenumbers_cm⁻¹": "117i 36 49 67 82 91 103 134 155 213 221 274 308 316 349 392 419 438 451 506 550 571 619 638 762 820 864 914 971 1040 1093 1108 1188 1207 1337 1343 1368 1380 1439 1453 1563 1577 1583 1615 3045 3068 3129 3339 3479 3542 3752 3774 3814 3821", "B3LYP-D4_atoms_Å": "Cu 0.000 0.000 0.000; N 0.468 1.702 -0.901; C 0.203 2.904 -0.078; C -1.174 2.790 0.583; O -1.290 1.637 1.418; C 1.328 3.170 0.951; O 1.187 4.189 1.669; O 2.312 2.375 0.992; H 1.459 1.682 -1.155; H -0.048 1.785 -1.780; H 0.175 3.802 -0.720; H -1.388 3.708 1.149; H -1.938 2.679 -0.201; O 1.742 -0.209 1.555; O -0.813 -1.783 0.404; H -1.256 -2.226 -0.337; H 2.436 -0.791 1.209; H -0.185 -2.436 0.755; H 2.055 0.711 1.363; H -0.819 1.791 2.252", "forms_compared_with_outer_waters": {"about": "Each is from its own search, and as DFT left it. Their free energies are by ωB97M-V and the learned potential's vibrations, and are unsure by about 10 kJ/mol. ", "forms": [{"form": "[Cu(C₃H₆NO₃)(H₂O)₂]", "spin": "singlet", "shape": "T-shaped", "donors": {"amine N of C₃H₆NO₃": 1, "H₂O": 2}, "the_ligands'_movable_protons_are_on": {"alcohol O": 1}, "free_energy_kJ_per_mol": 0}, {"form": "[Cu(C₃H₆NO₃)(H₂O)]", "spin": "singlet", "shape": "T-shaped", "donors": {"amine N of C₃H₆NO₃": 1, "carboxyl O of C₃H₆NO₃": 1, "H₂O": 1}, "the_ligands'_movable_protons_are_on": {"alcohol O": 1}, "free_energy_kJ_per_mol": 10}, {"form": "[Cu(C₃H₆NO₃)(H₂O)₂]", "spin": "singlet", "shape": "trigonal planar", "donors": {"amine N of C₃H₆NO₃": 1, "H₂O": 2}, "the_ligands'_movable_protons_are_on": {"alcohol O": 1}, "free_energy_kJ_per_mol": 16}]}, "its_clusters_with_outer_waters": [{"its_form_in_this_cluster": {"form": "[Cu(C₃H₆NO₃)(H₂O)₂]", "spin": "singlet", "shape": "T-shaped", "donors": {"amine N of C₃H₆NO₃": 1, "H₂O": 2}, "the_ligands'_movable_protons_are_on": {"alcohol O": 1}}, "hydrogen_bonds_given_to_the_outer_waters": 3, "hydrogen_bonds_taken_from_them": 7, "ωB97M-V_charge_on_them_e": -0.19, "B3LYP-D4_bonds_to_the_centre_Å": {"amine N of C₃H₆NO₃": [1.981], "H₂O": [2.002, 2.27]}, "ωB97M-V_chemical_potential_less_that_with_no_outer_waters_kJ_per_mol": -13.4}], "the_first_cluster's_B3LYP-D4_atoms_Å": "Cu 0.000 0.000 0.000; N 0.028 1.577 -1.198; C -0.105 2.893 -0.533; C -1.197 2.831 0.550; O -0.895 1.896 1.574; C 1.220 3.399 0.055; O 1.238 4.601 0.428; O 2.202 2.607 0.154; H 0.886 1.560 -1.757; H -0.737 1.486 -1.871; H -0.425 3.655 -1.262; H -1.346 3.838 0.969; H -2.137 2.513 0.075; O 1.918 0.099 1.209; O -0.636 -1.749 0.736; H -1.129 -2.330 0.091; H 2.641 -0.451 0.820; H 0.070 -2.294 1.117; H 2.091 1.014 0.888; H -0.295 2.298 2.260; O 0.629 2.825 3.571; H 1.153 2.008 3.753; H 1.291 3.529 3.377; O -0.448 -0.737 4.873; H -0.450 -1.694 5.024; H -1.072 -0.595 4.116; O -2.094 -0.299 2.712; H -1.783 0.555 2.330; H -1.731 -0.958 2.086; O 4.309 3.026 1.817; H 3.589 2.905 1.146; H 5.094 3.295 1.318; O 4.610 0.969 3.647; H 4.505 1.705 2.998; H 3.693 0.714 3.881; O -2.029 -3.175 -1.028; H -1.498 -3.467 -1.787; H -2.415 -3.990 -0.670; O 5.789 -0.952 2.131; H 5.908 -1.743 2.679; H 5.355 -0.284 2.728; O 2.441 4.845 2.887; H 3.250 4.320 2.711; H 2.032 4.897 1.991; O 4.024 -1.234 0.102; H 4.707 -1.208 0.824; H 3.936 -2.164 -0.156; O 1.874 0.378 3.897; H 1.101 -0.098 4.287; H 1.851 0.182 2.927; O 3.665 0.968 -1.660; H 3.832 0.184 -1.098; H 3.122 1.554 -1.097; O -0.740 6.449 0.005; H -0.254 7.244 -0.258; H -0.043 5.762 0.141"}], "notes_on_the_results": {"doubts": ["[Cu(C₃H₆NO₃)(H₂O)₂]: It has an imaginary wavenumber of 117i cm⁻¹, which was counted as real, so it may not be a minimum."]}, "run_times": ["a search by a learned potential (OrbMol-v2, with a cheap continuum), with single points and forces by B3LYP-D4 in C-PCM water in PySCF, 2 runs (23 to 29 atoms): 486 to 672 s each on 16 vCPUs (AMD EPYC).", "relaxation of the likeliest forms by B3LYP-D4 in C-PCM water, in PySCF (29 atoms): 974 s on 16 vCPUs (AMD EPYC).", "a search by a learned potential (OrbMol-v2, with a cheap continuum), with single points by B3LYP-D4 in C-PCM water in PySCF (3 atoms): 18 s on 8 vCPUs (AMD EPYC).", "relaxation of the likeliest forms by B3LYP-D4 in C-PCM water, in PySCF (3 atoms): 17 s on 4 vCPUs (AMD EPYC).", "vibrations by B3LYP-D4 in C-PCM water, in PySCF, 2 runs (2 to 3 atoms): 5 to 7 s each on 4 vCPUs (AMD EPYC).", "def2-TZVPD single points in PySCF, in four functionals in SMD water, and in ωB97M-V also in C-PCM and a vacuum, 9 runs (2 to 26 atoms): 5 to 1,247 s each on 4 vCPUs (AMD EPYC).", "def2-TZVPD single points in PySCF, in four functionals in SMD water, and in ωB97M-V also in C-PCM and a vacuum (29 atoms): 1,232 s on 8 vCPUs (AMD EPYC).", "vibrations by B3LYP-D4 in C-PCM water, in PySCF, 6 runs (17 to 26 atoms): 311 to 1,586 s each on 16 vCPUs (AMD EPYC).", "a search of outer waters by a learned potential (OrbMol-v2, with a cheap continuum), 4 runs (53 to 62 atoms): 736 to 1,051 s each on 32 vCPUs (AMD EPYC, Intel Xeon).", "relaxation with outer waters by B3LYP-D4 in C-PCM water, in PySCF (62 atoms): 1,501 s on 32 vCPUs (Intel Xeon).", "vibrations with outer waters by B3LYP-D4 in C-PCM water, in PySCF, 7 runs (56 to 62 atoms): 2,153 to 2,980 s each on 32 vCPUs (AMD EPYC, Intel Xeon).", "def2-TZVPD single points in PySCF, in three functionals in SMD water, 3 runs (56 to 62 atoms): 877 to 1,493 s each on 32 vCPUs (AMD EPYC, Intel Xeon).", "relaxation of the likeliest forms by B3LYP-D4 in C-PCM water, in PySCF, 2 runs (20 to 23 atoms): 112 to 543 s each on 8 vCPUs (AMD EPYC).", "relaxation with outer waters by B3LYP-D4 in C-PCM water, in PySCF, 3 runs (53 to 59 atoms): 693 to 1,615 s each on 16 vCPUs (AMD EPYC).", "def2-TZVPD single points in PySCF, in three functionals in SMD water (53 atoms): 1,413 s on 16 vCPUs (AMD EPYC).", "relaxation by B3LYP-D4 in C-PCM water, in PySCF (2 atoms): 17 s on 4 vCPUs (AMD EPYC)."]}